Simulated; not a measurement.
{"formula": "BaPdO2", "space_group": "Cmcm", "property": "elastic stiffness", "method": {"name": "r²SCAN, from the stresses under strains of about 1% with the atoms relaxed, at 0 K", "program": "dft", "known_error": "In our tests of r²SCAN on semiconductors and insulators without moments, the bulk modulus was typically 6% from the measured one (167 crystals), and the shear modulus 4%, mostly too high (57)."}, "notes": ["The constants are the independent ones, in Voigt's notation, with x along a and y in the plane of a and b.", "The first three moduli are a polycrystal's, as Hill's means of Reuss's and Voigt's bounds, and they give the sound speeds and the Debye temperature. The hydrostatic bulk modulus is a single crystal's, in the limit of zero pressure. The minimum conductivity is Cahill's estimate of what vibrations alone would carry in the same solid fully disordered, at high temperature, and isn't the crystal's.", "An elastically stable crystal can still have unstable vibrations.", "The remaining notes are on the crystal's structure and ground state.", "In our tests on compounds of Rh, Ir, Pd, Pt or Au with oxygen or a halogen, the gap in r²SCAN was typically 30 to 50% narrower than HSE06's, which may itself be too wide."], "caution": "The crystal's structure or ground state is in some doubt; see the notes after the results.", "values": {"bulk_modulus_GPa": 78.3, "shear_modulus_GPa": 26.9, "young_modulus_GPa": 72.5, "poisson_ratio": 0.35, "elastically_stable": true, "elastic_constants_GPa": {"C11": 79.3, "C12": 60.4, "C13": 49.5, "C22": 139, "C23": 66.9, "C33": 187, "C44": 34.5, "C55": 20.0, "C66": 16.8}, "density_g_per_cm3": 6.02, "hydrostatic_bulk_modulus_GPa": 72.3, "bulk_modulus_bounds_GPa": [72.3, 84.4], "shear_modulus_bounds_GPa": [24.3, 29.5], "universal_anisotropy_index": 1.2, "bulk_over_shear_modulus": 2.91, "young_moduli_along_x_y_z_GPa": [50.4, 87.5, 147], "linear_compressibilities_along_x_y_z_per_TPa": [9.87, 1.92, 2.04], "longitudinal_sound_speed_km_per_s": 4.35, "transverse_sound_speed_km_per_s": 2.11, "mean_sound_speed_km_per_s": 2.38, "debye_temperature_K": 265, "minimum_lattice_thermal_conductivity_W_per_m_K": 0.67}, "structure": {"cell": {"a": 4.553, "b": 11.133, "c": 5.998}, "sites": [["Ba", "4c", 0, 0.1889, 0.25], ["Pd", "4c", 0, 0.4938, 0.25], ["O", "8f", 0, 0.376, 0.5103]], "relaxed_in": "r²SCAN", "starting_structure": "a calculated one, made by putting other elements into a structure from the Materials Project or the Crystallography Open Database and relaxing it with the learned potential PET-OMat"}, "ground_state": {"method": "r²SCAN", "program": "dft", "energy_above_hull_meV_per_atom": 21, "magnetic_order": "none"}, "notes_on_the_results": {"notes": ["The remaining notes are on the crystal's structure and ground state.", "The crystal lies 21 meV per atom above another structure of this formula, one from our own calculations in space group Pnma."]}, "run_times": {"this_property": ["r²SCAN relaxation in a fixed cell for the elastic constants, 7 runs (8 atoms, 120 k-points): from 8 s (3 steps) to 24 s (4 steps) on 4 vCPUs, summing to 1.8 min."]}}